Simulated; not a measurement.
{"material": "amorphous SiO₂/largely crystalline HfO₂ with an oxide layer of 75% Be and 25% Li", "family": "dipole layers between amorphous silica and largely crystalline hafnia", "design": {"dopant": "Li", "codopant": "Be", "share": 75}, "added_cations_1e14_per_cm2": {"Be": 5.44, "Li": 1.81}, "method": "Learned potentials made this structure. NEP89 quenched the two films, and PET-MAD relaxed them, and then, with every mass set to 25 u, melted the middle of the stack at 5000 K, held it at 3200 K for 4.5 ps, cooled it to 1400 K in 9 ps and then to 100 K, and relaxed it. r²SCAN at 500 eV (PAW, Γ point, dipole correction) then relaxed it for up to 12 steps, towards 0.12 eV/Å. Atoms tagged 0 stayed where the potentials put them, and those tagged 2 moved as one body. The undoped stacks' and crystalline oxides' values were calculated beforehand in the DFT code, with the same PAW files. A threshold shift is the vacuum step of a blank, which is the same stack with a layer of HfO₂, less this stack's.", "check_against_measurements": "This method missed its check: for six elements, differences between mean shifts were 0.32 V off, where 0.25 was allowed and predicting no change gives 0.44. That supports a large change's direction, and not its size. The other quantities are unchecked. No measured shift was compared for Be. No measured shift was compared for Li.", "limits": "There is no silicon channel, gate metal or fixed charge, and the layer was put at the interface by hand. The potentials have no explicit long-range electrostatics. PET-MAD's energies favour large dipoles more than r²SCAN's do, so it probably exaggerates differences between layers. The slab's free faces can set its gap. The melt's height is fixed by an assumed volume for each oxide, which the added thickness mostly repeats.", "note": "This is one small glass. Its step scatters from glass to glass by 0.6 to 1.2 V, depending on the layer, so only the mean of many is a prediction. A state's shares are as the DFT code divides it among the atoms, and another division would give other shares.", "zero_of_the_shifts": "The blank only adds HfO₂ to HfO₂, which should shift nothing, yet its vacuum step lies 0.26 ± 0.05 V from that of the stack with no layer, for an unknown cause. So the zero of these shifts is unsure by about that much, and those from the blank were mostly more negative than the measured ones. This layer's mean shift is negative from the blank and positive from the stack with no layer, so the calculation doesn't show which way it moves a threshold.", "threshold_shift_of_all_cells_V": {"mean": -0.21, "standard_error": 0.079, "cells": 128, "mean_from_the_stack_with_no_layer": 0.055}, "r2SCAN": {"vacuum_step_hafnia_less_silica_eV": -1.882, "slab_gap_eV": 3.389, "highest_filled_state_shares": {"O": 0.94, "Si": 0.03, "Hf": 0.0, "Be": 0.02, "Li": 0.0}, "lowest_empty_state_shares": {"O": 0.39, "Si": 0.0, "Hf": 0.61, "Be": 0.0, "Li": 0.0}, "threshold_shift_V": 0.332, "largest_force_left_eV_per_angstrom": 0.34, "dopants": {"Be": {"effective_coordination_number": 3.14, "oxygen_bond_angstrom": 1.578, "share_of_its_oxygens_on_Si": 0.72, "share_of_its_oxygens_on_Hf": 0.5}, "Li": {"effective_coordination_number": 3.04, "oxygen_bond_angstrom": 2.026, "share_of_its_oxygens_on_Si": 0.71, "share_of_its_oxygens_on_Hf": 0.57}}, "Si_O_Si_bridges": 38, "oxygens_on_one_Si": 21, "O_O_bonds": 0}, "structure_from_the_learned_potentials": {"cell_angstrom": [10.5, 10.5, 28.0], "elements": "O O Si O O O O O O O Si O O O Si Si O O Si Si O O Si Si O O Si O Si Si O Si Si Si Si Si O Si Si O Si O Si O O O O O Si O O O O O O Si O O O O O O O Si O O Si O O O O O Hf O O Hf O O O O O Hf Hf Hf O Hf O O O O Hf O O O Hf O O Hf Hf O O O O O O O Hf O O O Hf Hf Hf O O O O O O O O Hf O O O Hf Hf Hf O Hf O Hf O O Hf O O O O Hf Hf Hf O O Be O Be Be Be O Li O Be Be Li O O O O", "tags": "010111010010110100001001011111000111000000000101000011110111110111111000211212212211112222212211112211211212211121122121221121121222211211221221111111111111111", "positions_angstrom": [[8.918, 8.432, 8.579], [1.267, 1.733, 13.536], [9.775, 1.052, 7.345], [8.068, 10.118, 10.343], [9.61, 7.903, 10.993], [5.707, 0.327, 11.279], [4.837, 8.443, 8.177], [8.143, 8.464, 15.053], [6.283, 1.078, 8.793], [0.777, 1.049, 6.758], [6.613, 8.456, 15.518], [5.702, 6.305, 5.749], [0.872, 0.377, 11.341], [6.152, 6.236, 12.498], [7.134, 6.383, 6.621], [1.803, 0.467, 12.692], [3.78, 4.45, 5.494], [2.109, 9.531, 5.633], [1.842, 8.138, 6.474], [5.511, 2.351, 8.147], [7.297, 3.081, 15.517], [2.535, 3.349, 7.447], [4.111, 5.93, 6.144], [8.585, 3.346, 10.605], [6.579, 3.515, 7.924], [4.421, 5.54, 14.603], [0.368, 1.472, 10.223], [8.086, 4.48, 11.648], [10.472, 1.526, 14.545], [8.391, 8.487, 10.139], [4.159, 5.885, 7.768], [8.142, 3.76, 7.646], [2.794, 3.078, 9.016], [3.126, 6.162, 15.554], [3.072, 5.796, 10.701], [8.633, 3.789, 15.088], [8.94, 2.442, 7.046], [2.239, 0.499, 6.331], [9.228, 8.556, 6.988], [8.087, 7.658, 6.219], [5.133, 6.892, 8.612], [8.111, 5.044, 6.621], [3.501, 2.99, 6.183], [4.367, 2.756, 9.216], [4.866, 2.257, 6.673], [10.034, 2.681, 10.932], [2.849, 6.98, 5.826], [6.694, 1.414, 17.891], [3.508, 9.333, 8.506], [3.264, 0.193, 7.612], [6.653, 6.576, 8.163], [2.259, 8.384, 8.043], [6.928, 7.853, 10.485], [4.557, 6.579, 10.142], [3.577, 5.334, 12.164], [4.335, 9.98, 11.42], [0.204, 7.961, 6.531], [2.637, 4.515, 9.799], [7.481, 2.172, 10.751], [0.124, 8.138, 14.966], [3.42, 0.564, 12.286], [0.32, 9.655, 17.048], [8.663, 4.085, 9.157], [6.928, 0.729, 10.261], [3.541, 9.772, 10.038], [1.82, 6.779, 10.931], [7.156, 4.992, 12.844], [1.769, 2.021, 9.62], [9.556, 2.833, 14.193], [9.102, 10.183, 6.736], [2.8, 1.732, 5.4], [9.939, 0.973, 8.965], [10.31, 8.076, 22.173], [5.275, 8.0, 18.598], [5.534, 8.751, 14.402], [6.809, 2.828, 22.175], [10.466, 6.699, 17.609], [1.562, 4.122, 22.547], [3.309, 1.353, 20.786], [6.447, 4.497, 17.286], [10.308, 9.328, 20.589], [3.309, 2.827, 22.173], [4.872, 0.938, 16.949], [10.129, 8.571, 18.533], [4.268, 2.508, 17.956], [5.402, 3.956, 15.553], [8.56, 1.683, 22.6], [3.309, 6.604, 20.788], [6.81, 6.603, 20.787], [8.558, 9.372, 22.547], [8.56, 5.491, 21.075], [8.045, 8.002, 18.392], [10.31, 6.606, 20.784], [1.558, 1.681, 22.598], [0.216, 1.292, 17.984], [9.149, 2.792, 18.275], [4.917, 10.459, 18.927], [10.266, 4.625, 18.184], [3.31, 8.077, 22.174], [5.059, 1.681, 22.599], [1.581, 0.322, 19.02], [9.712, 0.142, 14.331], [10.309, 1.354, 20.787], [4.924, 5.34, 19.04], [6.362, 7.028, 16.301], [5.06, 6.931, 22.599], [6.546, 6.449, 18.172], [6.808, 9.327, 20.591], [10.308, 4.078, 20.593], [0.134, 6.302, 12.833], [6.924, 9.719, 18.497], [10.288, 6.229, 14.685], [6.811, 8.076, 22.174], [9.596, 4.612, 16.144], [3.604, 4.885, 16.642], [5.055, 4.122, 22.548], [8.556, 4.123, 22.549], [5.93, 4.024, 13.409], [6.81, 1.354, 20.788], [8.84, 10.472, 18.88], [8.562, 6.931, 22.6], [5.059, 0.241, 21.074], [3.328, 9.994, 16.775], [2.65, 7.264, 16.854], [3.309, 4.077, 20.589], [3.219, 4.074, 18.451], [7.234, 3.204, 18.567], [1.558, 0.242, 21.072], [1.645, 5.448, 18.895], [5.059, 5.492, 21.075], [5.058, 9.371, 22.548], [8.558, 0.242, 21.074], [6.809, 4.076, 20.591], [1.624, 8.089, 18.954], [3.467, 8.902, 18.548], [1.557, 9.372, 22.545], [1.267, 3.11, 18.189], [8.366, 5.235, 18.93], [3.309, 9.326, 20.59], [10.309, 2.827, 22.175], [1.859, 8.998, 15.568], [1.558, 5.492, 21.075], [1.558, 6.931, 22.6], [0.49, 1.626, 16.071], [5.805, 7.369, 11.384], [4.568, 8.511, 12.099], [0.29, 7.038, 11.431], [1.542, 6.814, 18.032], [4.363, 8.236, 13.685], [1.885, 9.774, 13.773], [2.084, 6.282, 12.997], [4.739, 2.096, 15.284], [4.805, 5.339, 13.068], [9.413, 9.226, 14.764], [4.835, 1.747, 13.34], [6.322, 9.739, 16.576], [1.646, 5.635, 15.032], [8.24, 5.148, 14.123], [3.136, 7.617, 14.518]]}, "structure_after_r2SCAN": {"cell_angstrom": [10.5, 10.5, 28.0], "elements": "O O Si O O O O O O O Si O O O Si Si O O Si Si O O Si Si O O Si O Si Si O Si Si Si Si Si O Si Si O Si O Si O O O O O Si O O O O O O Si O O O O O O O Si O O Si O O O O O Hf O O Hf O O O O O Hf Hf Hf O Hf O O O O Hf O O O Hf O O Hf Hf O O O O O O O Hf O O O Hf Hf Hf O O O O O O O O Hf O O O Hf Hf Hf O Hf O Hf O O Hf O O O O Hf Hf Hf O O Be O Be Be Be O Li O Be Be Li O O O O", "tags": "010111010010110100001001011111000111000000000101000011110111110111111000211212212211112222212211112211211212211121122121221121121222211211221221111111111111111", "positions_angstrom": [[8.918, 8.432, 8.579], [1.26, 1.972, 13.355], [9.775, 1.052, 7.345], [8.088, 10.147, 10.337], [9.601, 7.935, 11.005], [5.733, 0.393, 11.272], [4.837, 8.443, 8.177], [8.326, 8.542, 14.9], [6.283, 1.078, 8.793], [0.777, 1.049, 6.758], [6.773, 8.65, 15.321], [5.702, 6.305, 5.749], [0.856, 0.405, 11.32], [6.118, 6.264, 12.433], [7.134, 6.383, 6.621], [1.849, 0.664, 12.598], [3.78, 4.45, 5.494], [2.109, 9.531, 5.633], [1.842, 8.138, 6.474], [5.511, 2.351, 8.147], [7.47, 3.159, 15.787], [2.535, 3.349, 7.447], [4.111, 5.93, 6.144], [8.595, 3.378, 10.614], [6.579, 3.515, 7.924], [4.447, 5.662, 14.502], [0.362, 1.497, 10.203], [8.095, 4.515, 11.657], [10.48, 1.716, 14.379], [8.391, 8.513, 10.134], [4.159, 5.885, 7.768], [8.142, 3.76, 7.646], [2.794, 3.078, 9.016], [3.181, 6.391, 15.405], [3.051, 5.794, 10.68], [8.667, 3.937, 15.066], [8.94, 2.442, 7.046], [2.239, 0.499, 6.331], [9.228, 8.556, 6.988], [8.087, 7.658, 6.219], [5.133, 6.892, 8.612], [8.111, 5.044, 6.621], [3.501, 2.99, 6.183], [4.367, 2.756, 9.216], [4.866, 2.257, 6.673], [10.047, 2.717, 10.922], [2.849, 6.98, 5.826], [6.851, 1.51, 17.761], [3.508, 9.333, 8.506], [3.264, 0.193, 7.612], [6.653, 6.576, 8.163], [2.259, 8.384, 8.043], [6.916, 7.898, 10.457], [4.519, 6.6, 10.136], [3.559, 5.246, 12.119], [4.34, 10.083, 11.377], [0.204, 7.961, 6.531], [2.621, 4.519, 9.772], [7.494, 2.203, 10.756], [0.28, 8.358, 14.765], [3.437, 0.738, 12.143], [0.429, 9.86, 16.887], [8.663, 4.085, 9.157], [6.952, 0.759, 10.252], [3.54, 9.818, 10.014], [1.757, 6.706, 10.95], [7.137, 5.046, 12.823], [1.774, 2.023, 9.616], [9.476, 2.976, 14.078], [9.102, 10.183, 6.736], [2.8, 1.732, 5.4], [9.939, 0.973, 8.965], [10.422, 8.285, 21.984], [5.386, 8.263, 18.442], [5.75, 8.958, 14.16], [6.922, 3.038, 21.987], [10.594, 6.882, 17.398], [1.675, 4.331, 22.359], [3.422, 1.562, 20.597], [6.511, 4.9, 17.004], [10.42, 9.537, 20.401], [3.422, 3.036, 21.985], [5.059, 1.06, 16.692], [10.237, 8.766, 18.366], [4.686, 2.939, 17.49], [5.309, 4.084, 15.56], [8.672, 1.892, 22.411], [3.422, 6.813, 20.599], [6.923, 6.812, 20.599], [8.67, 9.581, 22.359], [8.672, 5.7, 20.886], [8.174, 8.211, 18.208], [10.423, 6.815, 20.595], [1.671, 1.89, 22.409], [0.33, 1.46, 17.806], [9.311, 2.969, 18.082], [4.998, 10.711, 18.727], [10.399, 4.804, 18.057], [3.422, 8.286, 21.986], [5.172, 1.89, 22.41], [1.726, 0.499, 18.835], [9.751, 0.319, 14.158], [10.421, 1.564, 20.598], [5.002, 5.563, 18.851], [6.427, 7.311, 16.161], [5.173, 7.14, 22.411], [6.635, 6.688, 18.016], [6.921, 9.536, 20.402], [10.421, 4.287, 20.404], [-0.0, 6.274, 12.829], [7.042, 9.924, 18.326], [10.272, 6.472, 14.682], [6.923, 8.285, 21.986], [9.706, 4.775, 16.026], [3.585, 5.09, 16.505], [5.168, 4.331, 22.359], [8.668, 4.332, 22.361], [5.952, 4.034, 13.385], [6.922, 1.563, 20.599], [8.99, 10.661, 18.692], [8.674, 7.14, 22.411], [5.172, 0.45, 20.886], [3.462, 10.213, 16.607], [2.753, 7.465, 16.745], [3.422, 4.286, 20.401], [3.342, 4.226, 18.3], [7.371, 3.389, 18.066], [1.671, 0.45, 20.884], [1.781, 5.638, 18.721], [5.172, 5.7, 20.886], [5.171, 9.58, 22.359], [8.67, 0.451, 20.886], [6.922, 4.285, 20.403], [1.711, 8.276, 18.806], [3.552, 9.123, 18.384], [1.67, 9.581, 22.357], [1.446, 3.265, 18.039], [8.493, 5.417, 18.721], [3.422, 9.535, 20.402], [10.422, 3.036, 21.987], [1.981, 9.186, 15.456], [1.671, 5.701, 20.886], [1.671, 7.14, 22.411], [0.521, 1.851, 15.896], [5.787, 7.439, 11.352], [4.564, 8.598, 12.027], [0.261, 7.042, 11.45], [1.652, 7.01, 17.877], [4.511, 8.391, 13.596], [2.0, 10.06, 13.75], [1.816, 5.633, 12.903], [4.899, 2.158, 15.04], [4.795, 5.381, 12.99], [9.556, 9.386, 14.575], [5.176, 2.076, 13.117], [6.497, 9.964, 16.353], [1.689, 5.885, 14.889], [8.133, 5.248, 14.153], [3.329, 7.856, 14.481]]}, "run_times": ["melt and quench of 2 cells with the learned potential PET-MAD, 64 runs (159 atoms): 2,230 to 5,603 s each on 4 vCPUs (AMD EPYC, Intel Xeon).", "r²SCAN relaxation, 128 runs (159 atoms): 107 to 1,411 s each on 16 vCPUs (AMD EPYC, Intel Xeon).", "HSE06 single point, 4 runs (159 atoms): 487 to 757 s each on 16 vCPUs (AMD EPYC, Intel Xeon)."]}